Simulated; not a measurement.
{"molecule": "Si(OMe)3(dmae)", "what": "The cross section and rate for the ionisation of (2-dimethylaminoethoxy)trimethoxysilane by electrons, with its polarisability, in the gas", "formula": "C7H19NO4Si", "ligands": {"OMe": "methoxo", "dmae": "2-dimethylaminoethoxo"}, "about": "Each species is calculated as one molecule in vacuum, in its lowest form found. Molecules are chosen to fill series, and some have never been made.", "series": ["The ions of Si(dmae)X3, in the gas", "The ions of Si(OMe)3X, in the gas"], "method": {"structure": "The lowest form found of the neutral, a singlet, from starts that the learned potential OrbMol-v2 proposed. It was relaxed in ωB97X-D3(BJ), in PySCF.", "cross_section": "The binary-encounter-Bethe (BEB) model of Kim and Rudd (Phys. Rev. A 50, 3954), a formula with no fitted constant, on the binding and kinetic energies of Hartree–Fock orbitals from PySCF 2.15.1. Those are in def2-TZVP. The level with the largest share (99%) of the orbital that ωB97X-D3(BJ)'s ion lacks is moved to ωB97M-V's vertical ionisation energy, as is any that lies above that, and the others keep Hartree–Fock's energies, which are often too deep. The rates depend strongly on those levels, so they're rougher than the peak. It's the total over all the ions that a collision gives, but leaves out excitation followed by autoionisation. Orbitals of like energies are listed together. Atoms beyond Ne have that basis uncontracted, and SBKJC core potentials, after Huo and Kim (Chem. Phys. Lett. 319, 576). Ionisation from those cores is left out.", "on_G₀W₀'s_levels": "The same sum, on ωB97X-D3(BJ)'s orbitals in that basis, with their binding energies from PySCF's G₀W₀ (density-fitted, by analytic continuation), and with no level moved. Each estimates a band of the photoelectron spectrum, without spin–orbit coupling, though beyond about 20 eV a real band often breaks up into satellites. Levels that DFT puts deeper than 40 eV only keep DFT's energies, and are marked so. A level's make-up is Löwdin's, in the free atoms' orbitals.", "dipole_and_polarisability": "ωB97M-V without its VV10 term, in PySCF, with all electrons in x2c-TZVPPall and diffuse functions. The polarisability is the electronic part alone, from the dipole in small static fields."}, "checks_against_measurements": ["On 13 measured peak cross sections of main-group molecules (etchants, CO2 and halides of Si, Ga, Ge and Sn), BEB on Hartree–Fock's levels is off by a mean of 1.54 Å² (20.6%), and it misses the limits that were set beforehand (20% in values, 50% in their differences, and 85% of those with the right sign). Its mean signed error is -9.8%, and its largest is 3.71 Å². Its differences between related molecules are 38% off, and 10 of the 11 that are clearly not zero have the right sign. On those 13, BEB on G₀W₀'s levels is off by 22.7%, and misses the limits too. On 7 more (alcohols, oxides of nitrogen and C2H2), which are too few to judge, the two are off by 12.5% and 20.6%, or 16.1% and 19.5% with a rough value for SiMe4.", "The rates, and the cross sections away from the peak, aren't checked.", "On 240 measured photoelectron bands up to 20 eV, of 50 small closed-shell molecules with no metal (matched in order), G₀W₀ is off by a mean of 0.24 eV (1.6%) and at most 1.0 eV, which passes the limit of 3% that was set beforehand. On 58 measured first bands of closed shells, many with heavy atoms, G₀W₀ is off by a mean of 0.15 eV (1.3%) and at most 0.5 eV, which passes the limit of 3% that was set beforehand. Radicals' aren't checked.", "On 16 measured polarisabilities (of hydrides, halides, three metallocenes and OsO4), ωB97M-V is off by a mean of 0.31 Å³ (3.6%), which passes the limit of 6% that was set beforehand, as do its trends. It had no case like this one, so this counts as unchecked."], "vertical_ionisation_energy_eV": {"ωB97M-V": 8.18, "PBE0-D3(BJ)": 7.93, "r²SCAN-D4": 7.69, "B2GP-PLYP-D3(BJ)": 8.15}, "Hartree–Fock_orbitals_[binding_eV,kinetic_eV,electrons]": [[9.6, 45.4, 2, "moved to the ionisation energy"], [11.9, 54.8, 4], [12.3, 50.1, 4], [12.7, 47.6, 4], [13.0, 44.2, 2], [13.2, 47.3, 2], [13.7, 39.3, 2], [14.0, 30.5, 2], [14.0, 40.2, 2], [14.7, 28.2, 2], [15.5, 37.6, 2], [16.0, 40.5, 6], [16.3, 41.6, 2], [16.6, 38.2, 4], [16.9, 35.9, 4], [17.5, 36.3, 4], [17.9, 41.3, 2], [18.3, 35.8, 4], [19.5, 41.5, 2], [21.5, 38.8, 2], [23.8, 40.6, 2], [24.9, 41.2, 6], [25.8, 36.7, 2], [27.3, 40.8, 2], [33.4, 47.0, 2], [36.2, 70.4, 6], [37.3, 63.9, 2], [306.4, 436.0, 14], [423.0, 601.9, 2], [558.8, 794.3, 8]], "BEB_cross_section_Å²": {"10 eV": 0.313, "12 eV": 0.66, "15 eV": 2.49, "20 eV": 7.83, "30 eV": 17.2, "50 eV": 26.0, "70 eV": 28.5, "100 eV": 28.5, "200 eV": 23.5, "500 eV": 14.1, "1000 eV": 8.65}, "its_peak": {"eV": 84, "Å²": 28.8}, "BEB_rate_coefficient_for_Maxwellian_electrons_m³_per_s": {"kT = 2 eV": {"value": 5.2e-16, "with_the_methods'_highest_and_lowest_ionisation_energies": [5.2e-16, 6.4e-16]}, "kT = 3 eV": {"value": 4.1e-15, "with_the_methods'_highest_and_lowest_ionisation_energies": [4.1e-15, 4.6e-15]}, "kT = 5 eV": {"value": 2.9e-14, "with_the_methods'_highest_and_lowest_ionisation_energies": [2.9e-14, 3e-14]}, "kT = 10 eV": {"value": 1.7e-13, "with_the_methods'_highest_and_lowest_ionisation_energies": [1.7e-13, 1.7e-13]}}, "on_G₀W₀'s_levels": {"G₀W₀_levels_[binding_eV,kinetic_eV,electrons,make-up]": [[8.5, 47.2, 2, "62% N 2p, 20% H 1s"], [10.5, 58.9, 4, "74% O 2p"], [11.0, 54.1, 4, "66% O 2p"], [11.5, 51.7, 4, "57% O 2p, 20% H 1s"], [11.8, 47.2, 2, "44% O 2p, 25% C 2p"], [12.0, 52.1, 2, "58% O 2p"], [12.7, 38.6, 2, "48% C 2p, 27% H 1s"], [13.0, 39.5, 2, "45% C 2p, 24% H 1s"], [13.1, 31.9, 2, "55% C 2p, 38% H 1s"], [13.9, 28.9, 2, "58% C 2p, 36% H 1s"], [14.3, 36.6, 2, "48% C 2p, 27% H 1s"], [14.8, 38.4, 6, "46% C 2p, 26% O 2p"], [15.1, 40.0, 2, "43% C 2p, 30% O 2p"], [15.3, 36.8, 4, "44% C 2p, 29% O 2p"], [15.6, 35.2, 4, "46% C 2p, 23% O 2p"], [16.1, 37.6, 4, "41% C 2p, 27% O 2p"], [16.4, 40.4, 2, "42% O 2p, 33% C 2p"], [16.8, 34.6, 4, "42% C 2p, 24% O 2p"], [17.8, 41.2, 2, "36% O 2p, 28% C 2p"], [19.3, 40.0, 2, "30% H 1s, 27% C 2p"], [21.2, 42.2, 2, "33% C 2s, 26% H 1s"], [22.2, 44.0, 4, "38% C 2s, 31% H 1s"], [22.7, 39.3, 4, "42% C 2s, 28% H 1s"], [23.9, 42.2, 2, "47% C 2s"], [28.5, 48.1, 2, "41% N 2s, 26% C 2s"], [30.7, 70.5, 6, "65% O 2s"], [31.7, 63.1, 2, "62% O 2s"], [280.4, 435.6, 14, "99% C 1s", "DFT's"], [392.0, 601.4, 2, "100% N 1s", "DFT's"], [522.5, 793.8, 8, "100% O 1s", "DFT's"]], "BEB_cross_section_Å²": {"10 eV": 0.235, "12 eV": 1.02, "15 eV": 3.72, "20 eV": 10.6, "30 eV": 21.2, "50 eV": 30.5, "70 eV": 32.9, "100 eV": 32.6, "200 eV": 26.4, "500 eV": 15.8, "1000 eV": 9.63}, "its_peak": {"eV": 80, "Å²": 33.1}, "BEB_rate_coefficient_for_Maxwellian_electrons_m³_per_s": {"kT = 2 eV": 6.8e-16, "kT = 3 eV": 5.6e-15, "kT = 5 eV": 3.8e-14, "kT = 10 eV": 2.1e-13}, "agreement": "Its first level, at 8.47 eV, is 4% above ωB97M-V's vertical ionisation energy. Its peak is 15% above that on Hartree–Fock's levels, and its rate at kT = 3 eV is 36% above theirs."}, "in_ωB97M-V": {"dipole_moment_D": 1.38, "mean_polarisability_Å³": 19.9}, "atoms_in_ωB97X-D3(BJ)_Å": "Si 0.000 0.000 0.000; C -2.152 1.562 0.314; O -0.746 1.435 0.209; H -2.547 0.926 1.123; H -2.652 1.279 -0.628; H -2.390 2.614 0.536; C 0.987 0.403 -2.450; O 0.171 -0.369 -1.588; H 0.940 -0.034 -3.459; H 0.635 1.449 -2.504; H 2.036 0.404 -2.111; C -0.710 -2.568 0.271; O -0.920 -1.206 0.596; H 0.255 -2.928 0.670; H -1.518 -3.161 0.728; H -0.719 -2.728 -0.819; O 1.526 0.123 0.566; C 1.955 0.859 1.697; C 1.399 0.274 2.986; N -0.050 0.393 3.034; C -0.490 1.714 3.444; C -0.685 -0.656 3.808; H 3.056 0.818 1.717; H 1.659 1.916 1.588; H 1.663 -0.795 3.010; H 1.891 0.755 3.861; H -0.197 1.954 4.490; H -1.586 1.780 3.370; H -0.069 2.481 2.779; H -0.401 -1.639 3.406; H -1.779 -0.566 3.722; H -0.418 -0.622 4.887", "run_times": ["ωB97X-D3(BJ) relaxations of a neutral species, with its vibrations, and its single points in four functionals and with spin–orbit coupling, and its ions at that structure, its Hartree–Fock orbitals and its dipole in small fields, in PySCF (32 atoms): 2,496 s on 16 vCPUs (AMD EPYC).", "ωB97X-D3(BJ) single points of a neutral and its cation, with the neutral's Hartree–Fock orbitals and G0W0 levels, in PySCF (32 atoms): 579 s on 16 vCPUs (AMD EPYC)."]}